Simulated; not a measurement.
{"formula": "N", "space_group": "R-3c", "property": "spin–orbit splittings at the band edges", "method": {"name": "r²SCAN with spin–orbit coupling", "program": "dft", "known_error": "In our tests on 11 semiconductors with no atom heavier than tellurium, r²SCAN's split-off energies were typically 5% under the measured ones (in Carrier and Wei, arXiv:cond-mat/0403409), while its gaps are usually too narrow, and its spin splittings have had only one test against measurement (Sakano et al., arXiv:1205.3005)."}, "notes": ["The bands, and so the gap, were made self-consistent with spin–orbit coupling, with no atom moved.", "The crystal has an inversion, which with time reversal keeps every level twofold, so no band's spins are split.", "Coordinates of k are in the reciprocal axes of the conventional cell.", "The remaining notes are on the crystal's structure and ground state.", "In a crystal of molecules, the gap in r²SCAN+rVV10 was typically 35 to 45% narrower than by G₀W₀ in our tests."], "structure": {"cell": {"a": 9.321, "c": 12.86}, "sites": [["N", "12c", 0, 0, 0.0425], ["N", "36f", 0.0557, 0.2665, 0.2258]], "relaxed_in": "r²SCAN+rVV10", "starting_structure": "a calculated one from the Materials Project"}, "values": {"r²SCAN_gap_without_the_coupling_eV": 7.95, "r²SCAN_gap_with_the_coupling_eV": 7.95, "valence_top_at": "Γ", "conduction_bottom_at": "zone-boundary point k = (0, 0.5, 1)", "valence_spin_splitting_meV": 0, "valence_spin_splitting_coefficient_α_eV_Å": 0, "conduction_spin_splitting_meV": 0, "conduction_spin_splitting_coefficient_α_eV_Å": 0}, "measured": ["Measured on N2 (Pa-3): optical gap 8.5 eV (film, 6 K, VUV absorption)."], "ground_state": {"method": "r²SCAN+rVV10", "program": "dft", "energy_above_hull_meV_per_atom": 0, "magnetic_order": "none"}, "notes_on_the_results": {"notes": ["Without the coupling, neither edge is a threefold level that lies clear of the other bands, so no split-off energy is given."]}, "run_times": {"this_property": ["r²SCAN single point, 2 runs (16 atoms): 7 s (32 k-points) and 8 s (112 k-points) on 4 vCPUs (Intel Xeon).", "r²SCAN single point with band energies, 2 runs (16 atoms, 32 k-points): 11 s (bands at 26 k-points) and 12 s (bands at 42 k-points) on 4 vCPUs (Intel Xeon 6975P-C).", "r²SCAN+SOC single point with band energies (16 atoms, 32 k-points, with a search for the band edges over many further k-points): 9 s on 16 vCPUs (Intel Xeon).", "Together these used 4.9 vCPU-minutes."]}}